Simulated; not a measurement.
{"formula": "Ca2ScPt7As3", "space_group": "I-4m2", "property": "orbital make-up of the electronic states", "method": {"name": "r²SCAN, with Löwdin's projections of the states", "program": "our DFT code", "known_error": "In our tests on 61 crystals, our DFT code and VASP agreed within 0.05 eV on a centre and 1 point on a share nine times in ten, but another choice of orbitals often changes a share by 10 to 60% of itself, and typically moves a centre by 0.1 eV, or by 0.3 for an early metal's d and 0.7 for a metal's p."}, "notes": ["Our DFT code projects the states on free atoms' orbitals, made orthogonal by Löwdin's method, and our own script averages over energy, so counts and shares are approximate.", "A shell's centre is the mean energy of the middle 80% of its filled states, over all its element's atoms, and its marks are the means around their 10% and 90% points. Its count includes its share of the bonds, so a formally empty shell has one too.", "Energies are from the Fermi level, and states are counted down to −12 eV, or −17 for Sc 3d, As 4s and As 4p. A shell may have gaps between its marks, so its centre is a mean and needn't be a level. Weight in a distant band can pull a mark far out, and the centre too.", "Densities of states are of both spins, and are converged to about 5%, except beside narrow peaks and in dips. Those at the Fermi level are averaged over about 0.1 eV, so beside a steep edge they take in its tail.", "The rest of the states lies in shells that aren't named, such as most elements' outer s, or in no orbital, as between the atoms. Most metals' empty p shells aren't projected on, so their neighbours' counts and shares take in part of that weight.", "The empty d shell of Ca is projected on for the shares, and not for the counts.", "The d shells of Ca and Sc are wide enough to take in part of the neighbours' states, so their weight in the filled states and at the Fermi level can be too high.", "These states are calculated without spin–orbit coupling, which would split Pt 5d."], "values": {"filled_shells": {"Sc 3d": {"electrons_per_atom": 1.8, "centre_eV": -3.29, "lower_mark_eV": -5.9, "upper_mark_eV": -1.0}, "Pt 5d": {"electrons_per_atom": 9.0, "centre_eV": -3.65, "lower_mark_eV": -5.8, "upper_mark_eV": -1.7}, "As 4s": {"electrons_per_atom": 1.7, "centre_eV": -12.24, "lower_mark_eV": -13.2, "upper_mark_eV": -5.3}, "As 4p": {"electrons_per_atom": 3.9, "centre_eV": -4.55, "lower_mark_eV": -7.0, "upper_mark_eV": -0.8}}, "states_at_the_fermi_level_per_eV_per_atom": 0.3, "mean_states_per_eV_per_atom_in_ranges_from_the_fermi_level": {"−1.5 to 0 eV": 0.45, "−0.3 to 0 eV": 0.33, "0 to 0.3 eV": 0.28, "0 to 1.5 eV": 0.34}, "shares_at_the_fermi_level_percent": {"Pt 5d": 56, "As 4p": 24, "Ca 3d": 7, "Sc 3d": 2, "As 4s": 2, "the rest": 10}, "states_at_the_fermi_level_per_eV_per_atom_of_its_element": {"Ca 3d": 0.13, "Sc 3d": 0.08, "Pt 5d": 0.31, "As 4s": 0.025, "As 4p": 0.31}}, "structure": {"cell": {"a": 4.094, "c": 28.344}, "sites": [["Ca", "4e", 0, 0, 0.1658], ["Sc", "2a", 0, 0, 0], ["Pt", "2b", 0, 0, 0.5], ["Pt", "4e", 0, 0, 0.2957], ["Pt", "4f", 0, 0.5, 0.0684], ["Pt", "4f", 0, 0.5, 0.5699], ["As", "2c", 0, 0.5, 0.25], ["As", "4e", 0, 0, 0.3796]], "relaxed_in": "r²SCAN", "starting_structure": "a calculated one, made by putting other elements into a structure from the Materials Project or the Crystallography Open Database and relaxing it with the learned potential PET-OMat"}, "ground_state": {"method": "r²SCAN", "program": "our DFT code", "energy_above_hull_meV_per_atom": 0, "magnetic_order": "none"}, "notes_on_the_results": {"notes": ["Within 1.5 eV of the Fermi level the density of states, per eV and atom and averaged over about 0.1 eV, is highest (0.70) at −1.15 eV. Within 1.5 eV of the Fermi level it is lowest (0.28) at +0.10 eV."]}, "run_times": {"this_property": ["Our DFT code, r²SCAN single point with density of states, 2 runs (13 atoms, 9×9×9 k-mesh, 16×16×16 k-mesh for the density of states): 1.8 to 2.0 min each on 16 vCPUs (AMD EPYC).", "Of these, the runs added for the analysis of the shells (methods run: r²SCAN) used 32 vCPU-minutes.", "Of these, the runs added for the analysis of the Fermi level (methods run: r²SCAN) used 28 vCPU-minutes.", "A calculation may also rest on runs that weren't added for it."]}}